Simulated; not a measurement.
{"material": "amorphous AlNdO₃ on 4H-SiC", "family": "amorphous insulators on GaN and silicon carbide", "design": {"channel": "4H-SiC", "host": "Al", "guest": "Nd", "share": 0.5, "nitrogen": 0}, "what": "one cell of amorphous AlNdO₃", "formula": "Al21Nd21O63", "method": "Quenched from the melt with the learned potential PET-MAD, which also gave the vibrations, and relaxed with its cell in r²SCAN (our DFT code). The gap with vibrations is from one snapshot, so its difference from the gap at rest is noisy. A gap is at Γ. It passes over one filled level for every 20 anions, and up to as many empty ones that are spread over fewer than ten atoms. The optical permittivity is from r²SCAN in VASP.", "check_against_measurements": {"summary": "Barriers for holes were compared with 18 photoemission values from three groups, mostly of simple oxides on GaN. A change of insulator within one group's values was 0.63 eV off, against 1.03 eV for predicting no change, but among the metal oxides alone it was hardly better than predicting no change. Barriers for electrons failed the same check (1.6 eV off, no better than no change), and oxynitrides, the interface's own dipole and the other properties are unchecked.", "properties": {"barrier for holes": {"bar": "missed, with an error in a change of 0.63 eV, where 0.5 was allowed and predicting no change gives 1.03", "least_change_taken_as_resolved": "0.65 eV"}}, "failed": {"barrier for electrons": "an error in a change of 1.63 eV, against a bar of 0.50 and 1.60 for predicting no change"}}, "known_limit": "Against 12 measured cases on GaN and SiC, ten of this method's conduction edges were within about 0.8 eV, as often high as low. MgO's was about 3 eV too low, and that of an oxide of Al and Ti 1.5 eV too high. So a change in the barrier for electrons between insulators was no better than predicting none. Where our DFT code holds a lanthanide's 4f shell in the core, it uses pslibrary's PAW files with an added f projector. That projector was set by agreement with VASP, so a repeat in VASP isn't wholly independent.", "caveats": ["The learned potential treated Nd as La. DFT has Nd with its 4f shell in the core, so the edges leave out any 4f levels.", "By our own rule, a cell is partly crystallised if its cations' strongest Bragg peak is over half a perfect crystal's. Glassy ones have 0.15 to 0.4 of it, and some lie between.", "The hybrid's gaps of these glasses can miss those of real films by about 2 eV either way. Silica's is 9.9 eV against a measured 8.9 (Afanas'ev and Stesmans, 2000), and MgO's barriers on GaN are 2.3 eV for holes and 0.1 for electrons, against a measured 1.2 and 2.8 (Supardan and colleagues, 2019)."], "quench_ps": 13.8, "partly_crystallised": false, "density_g_cm3": 5.218, "optical_permittivity_zz": 3.441, "gap_ev": {"r2scan": 4.155, "hse06": 5.152, "dielectric_dependent_pbe0": 6.264, "dielectric_dependent_pbe0_with_vibrations": 5.902}, "cations": {"Al": {"anions_around": 4.19, "median_bond_angstrom": 1.768}, "Nd": {"anions_around": 6.952, "median_bond_angstrom": 2.451}}, "largest_force_left_ev_angstrom": 0.021, "structure_from_learned_potential": {"lattice_angstrom": [[11.569, 0.0, 0.0], [0.0, 11.569, 0.0], [0.0, 0.0, 11.569]], "sites_fractional": [["Al", 0.5233, 0.6878, 0.1692], ["O", 0.0696, 0.5232, 0.4274], ["Al", 0.4573, 0.9358, 0.2661], ["Nd", 0.4253, 0.2128, 0.2076], ["Al", 0.4515, 0.0319, 0.7997], ["Nd", 0.1856, 0.0058, 0.2962], ["O", 0.1638, 0.5058, 0.9946], ["Nd", 0.3088, 0.9242, 0.0103], ["Nd", 0.5675, 0.7431, 0.7907], ["O", 0.6645, 0.5157, 0.514], ["Nd", 0.1816, 0.0419, 0.7306], ["O", 0.9367, 0.5729, 0.6414], ["O", 0.3384, 0.9331, 0.8135], ["O", 0.6299, 0.2666, 0.8815], ["O", 0.7675, 0.7433, 0.6775], ["O", 0.3816, 0.4239, 0.4491], ["O", 0.682, 0.5549, 0.7704], ["Al", 0.135, 0.4075, 0.1055], ["O", 0.9422, 0.8618, 0.4625], ["O", 0.8603, 0.6871, 0.3459], ["Nd", 0.3586, 0.5606, 0.9857], ["Al", 0.9966, 0.9446, 0.0754], ["O", 0.5065, 0.8373, 0.154], ["Al", 0.8247, 0.6123, 0.7377], ["Al", 0.656, 0.1192, 0.9055], ["O", 0.7812, 0.4752, 0.2564], ["Nd", 0.8698, 0.2069, 0.6651], ["O", 0.2478, 0.3673, 0.6351], ["O", 0.5642, 0.0498, 0.2229], ["O", 0.5312, 0.0346, 0.9305], ["O", 0.9876, 0.0234, 0.6458], ["O", 0.026, 0.1005, 0.4078], ["Nd", 0.1747, 0.3289, 0.4388], ["O", 0.8479, 0.3201, 0.0815], ["Al", 0.499, 0.3073, 0.811], ["O", 0.7145, 0.8256, 0.9157], ["Nd", 0.3673, 0.5434, 0.6094], ["Nd", 0.4247, 0.2282, 0.5497], ["Al", 0.7749, 0.6265, 0.2386], ["O", 0.5357, 0.2494, 0.3673], ["O", 0.7435, 0.9528, 0.5759], ["O", 0.5168, 0.9269, 0.4143], ["Al", 0.8977, 0.3987, 0.1992], ["Al", 0.0838, 0.1725, 0.9608], ["O", 0.8908, 0.6439, 0.8712], ["Al", 0.1096, 0.5372, 0.2851], ["O", 0.5081, 0.7203, 0.5938], ["O", 0.832, 0.1337, 0.2451], ["Al", 0.6556, 0.4546, 0.6553], ["O", 0.2063, 0.427, 0.2403], ["O", 0.7354, 0.8914, 0.3234], ["O", 0.4551, 0.4127, 0.91], ["O", 0.5345, 0.9448, 0.7041], ["Nd", 0.6482, 0.4335, 0.011], ["Nd", 0.0918, 0.419, 0.7404], ["O", 0.5209, 0.387, 0.6792], ["O", 0.1361, 0.8989, 0.1103], ["O", 0.3499, 0.0249, 0.1828], ["Nd", 0.6697, 0.0886, 0.3955], ["Nd", 0.6711, 0.7703, 0.4846], ["Nd", 0.6908, 0.9294, 0.1232], ["O", 0.2193, 0.7362, 0.9427], ["O", 0.8207, 0.2241, 0.4671], ["O", 0.6294, 0.6558, 0.2731], ["Nd", 0.3681, 0.8767, 0.5407], ["Al", 0.8777, 0.8391, 0.3278], ["O", 0.9412, 0.8486, 0.9692], ["O", 0.9748, 0.0939, 0.0446], ["O", 0.427, 0.1802, 0.7717], ["O", 0.1596, 0.9193, 0.4838], ["O", 0.3967, 0.6288, 0.2283], ["Al", 0.2338, 0.7238, 0.7898], ["O", 0.1587, 0.6746, 0.2478], ["Al", 0.8513, 0.1702, 0.0996], ["Al", 0.0224, 0.9817, 0.5041], ["O", 0.0113, 0.498, 0.1654], ["Al", 0.8263, 0.7405, 0.967], ["O", 0.6072, 0.1519, 0.5843], ["Al", 0.9166, 0.191, 0.3567], ["O", 0.7857, 0.379, 0.6627], ["O", 0.1342, 0.2684, 0.0628], ["O", 0.1837, 0.0631, 0.9311], ["Nd", 0.547, 0.4575, 0.3448], ["O", 0.3804, 0.666, 0.8024], ["O", 0.1861, 0.6006, 0.7045], ["Nd", 0.068, 0.6892, 0.0561], ["O", 0.7414, 0.1008, 0.0263], ["O", 0.9272, 0.8974, 0.1996], ["O", 0.9707, 0.3243, 0.3105], ["O", 0.3296, 0.8519, 0.318], ["Nd", 0.0837, 0.7053, 0.5439], ["O", 0.3228, 0.0626, 0.5947], ["O", 0.7351, 0.0656, 0.7822], ["Al", 0.2958, 0.7037, 0.3159], ["O", 0.0373, 0.225, 0.8242], ["O", 0.547, 0.6251, 0.0318], ["Al", 0.6473, 0.0308, 0.658], ["O", 0.2777, 0.6778, 0.4674], ["O", 0.5349, 0.3868, 0.1531], ["O", 0.1525, 0.8259, 0.7105], ["Nd", 0.8724, 0.4504, 0.4832], ["O", 0.0135, 0.33, 0.5803], ["O", 0.8114, 0.6776, 0.1017], ["Nd", 0.862, 0.8962, 0.7498], ["O", 0.2841, 0.1818, 0.3547]]}, "structure_after_r2scan": {"lattice_angstrom": [[11.909, 0.124, -0.329], [0.124, 11.194, 0.173], [-0.329, 0.173, 11.004]], "sites_fractional": [["Al", 0.5099, 0.6935, 0.1655], ["O", 0.067, 0.537, 0.43], ["Al", 0.4486, 0.9461, 0.2608], ["Nd", 0.4074, 0.2266, 0.2112], ["Al", 0.4445, 0.0166, 0.772], ["Nd", 0.1796, 0.0137, 0.2962], ["O", 0.1697, 0.4869, 0.9784], ["Nd", 0.3033, 0.9256, 0.0151], ["Nd", 0.5742, 0.7281, 0.7988], ["O", 0.6752, 0.5165, 0.5041], ["Nd", 0.1822, 0.0214, 0.7178], ["O", 0.9673, 0.5765, 0.6649], ["O", 0.3426, 0.8993, 0.8108], ["O", 0.6393, 0.2651, 0.8812], ["O", 0.7733, 0.7069, 0.6674], ["O", 0.3767, 0.4254, 0.446], ["O", 0.6738, 0.5435, 0.7999], ["Al", 0.1317, 0.3999, 0.1034], ["O", 0.9404, 0.8583, 0.487], ["O", 0.8444, 0.6784, 0.3606], ["Nd", 0.3668, 0.5414, 0.9968], ["Al", 0.9972, 0.9377, 0.0904], ["O", 0.4808, 0.8458, 0.1406], ["Al", 0.8375, 0.5789, 0.7516], ["Al", 0.6603, 0.109, 0.8928], ["O", 0.7645, 0.4921, 0.1979], ["Nd", 0.8809, 0.2191, 0.6899], ["O", 0.2515, 0.3583, 0.6361], ["O", 0.5491, 0.0604, 0.212], ["O", 0.543, 0.0153, 0.9133], ["O", 0.985, 0.0358, 0.6503], ["O", 0.0284, 0.1174, 0.406], ["Nd", 0.1639, 0.3299, 0.4463], ["O", 0.8454, 0.3188, 0.0624], ["Al", 0.5106, 0.3053, 0.8015], ["O", 0.7279, 0.8312, 0.8876], ["Nd", 0.3686, 0.5369, 0.6212], ["Nd", 0.4228, 0.2259, 0.5432], ["Al", 0.7547, 0.6412, 0.2357], ["O", 0.533, 0.258, 0.3628], ["O", 0.7363, 0.9369, 0.5653], ["O", 0.5203, 0.9194, 0.408], ["Al", 0.8894, 0.4128, 0.177], ["Al", 0.0851, 0.1693, 0.9678], ["O", 0.8907, 0.6251, 0.899], ["Al", 0.1, 0.5435, 0.2804], ["O", 0.5096, 0.6951, 0.5874], ["O", 0.8255, 0.1467, 0.2514], ["Al", 0.6608, 0.4642, 0.6572], ["O", 0.194, 0.426, 0.249], ["O", 0.7379, 0.8951, 0.31], ["O", 0.458, 0.4138, 0.8897], ["O", 0.5396, 0.9226, 0.6926], ["Nd", 0.643, 0.4367, 0.0066], ["Nd", 0.1076, 0.4255, 0.7494], ["O", 0.5349, 0.3843, 0.6615], ["O", 0.1396, 0.901, 0.1055], ["O", 0.337, 0.0404, 0.1818], ["Nd", 0.6689, 0.0916, 0.3845], ["Nd", 0.6658, 0.7554, 0.4808], ["Nd", 0.6608, 0.9224, 0.1029], ["O", 0.2518, 0.7265, 0.9633], ["O", 0.8179, 0.2264, 0.485], ["O", 0.616, 0.663, 0.2799], ["Nd", 0.3855, 0.8616, 0.5329], ["Al", 0.8752, 0.8376, 0.3388], ["O", 0.9461, 0.8417, 0.9771], ["O", 0.9766, 0.092, 0.0502], ["O", 0.4411, 0.1776, 0.7668], ["O", 0.1557, 0.9275, 0.4985], ["O", 0.3919, 0.6284, 0.2267], ["Al", 0.2631, 0.7391, 0.8015], ["O", 0.1575, 0.6761, 0.2328], ["Al", 0.8498, 0.1652, 0.0972], ["Al", 0.0175, 0.9896, 0.5038], ["O", 0.009, 0.5036, 0.1457], ["Al", 0.8285, 0.7458, 0.9703], ["O", 0.595, 0.1381, 0.5684], ["Al", 0.9077, 0.2081, 0.3682], ["O", 0.8077, 0.4229, 0.6887], ["O", 0.1439, 0.2498, 0.0876], ["O", 0.1857, 0.07, 0.9162], ["Nd", 0.531, 0.4638, 0.349], ["O", 0.3959, 0.6586, 0.8075], ["O", 0.2068, 0.6076, 0.7139], ["Nd", 0.0832, 0.6855, 0.0246], ["O", 0.7474, 0.0827, 0.0232], ["O", 0.9643, 0.9031, 0.2386], ["O", 0.9481, 0.3507, 0.3167], ["O", 0.324, 0.857, 0.3167], ["Nd", 0.0969, 0.7095, 0.558], ["O", 0.3475, 0.0408, 0.6224], ["O", 0.7426, 0.0657, 0.7684], ["Al", 0.2893, 0.7036, 0.3109], ["O", 0.0272, 0.2516, 0.8403], ["O", 0.5476, 0.6365, 0.026], ["Al", 0.646, 0.0175, 0.6505], ["O", 0.2773, 0.68, 0.4713], ["O", 0.4971, 0.4062, 0.1404], ["O", 0.1374, 0.823, 0.7414], ["Nd", 0.8833, 0.4725, 0.4916], ["O", 0.0141, 0.3324, 0.5853], ["O", 0.7806, 0.735, 0.1144], ["Nd", 0.8609, 0.8795, 0.7237], ["O", 0.2833, 0.1802, 0.3754]]}, "run_times": ["r²SCAN and HSE06 on the channel's crystal in our DFT code (8 atoms): 8 s on 16 vCPUs (Intel Xeon).", "melt, quench and vibrations of the glass with PET-MAD, 6 runs (105 atoms): 1,451 to 5,442 s each on 4 vCPUs (AMD EPYC, Intel Xeon).", "r²SCAN relaxation of the glass in our DFT code, 6 runs (105 atoms): 212 to 627 s each on 16 vCPUs (AMD EPYC, Intel Xeon).", "levels of the glass in our DFT code, once with HSE06 and twice with dielectric-dependent PBE0, 6 runs (105 atoms): 181 to 451 s each on 16 vCPUs (AMD EPYC).", "melt and quench of the insulator on the channel with PET-MAD, 10 runs (280 atoms): 834 to 1,718 s each on 16 vCPUs (AMD EPYC).", "r²SCAN relaxation of the stack in our DFT code, 10 runs (376 atoms): 220 to 692 s each on 16 vCPUs (AMD EPYC, Intel Xeon)."]}